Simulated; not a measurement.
{"formula": "FePt3Al", "space_group": "C2/c", "property": "magnetocrystalline anisotropy and orbital moments", "method": {"name": "r²SCAN with spin–orbit coupling, in the projected form, by second variation, summed by tetrahedra", "program": "dft", "known_error": "On 20 ferromagnetic metals in our tests, given their measured structures and orders, it had the measured easy direction for 16 and the anisotropy constant within a factor of two for 10, but another order can reverse its sign. r²SCAN has no unique form for spins that can tilt. On 60 random magnets with small cells, in the DFT code but with smearing, older PAW data and coarser k-meshes, the spin–orbit part in its multicollinear form, which we trust less, differed from the projected form's by a median of 21%, and had the other sign for 6. In the projected form, second variation came within 10% of self-consistent runs for 56 of the 58 of those that had both."}, "notes": ["The anisotropy field is 2K/M, the magnetic hardness is √(K/μ₀M²), and the bound on the energy product is for a coercivity as large as that field.", "With so heavy an element, second variation can be a third off a self-consistent result.", "The anisotropy is for 0 K, and includes the dipolar energy. We haven't tested the orbital moments against measurements.", "An element's sites are numbered as they come in the structure.", "The remaining notes are on the crystal's structure and ground state.", "r²SCAN puts the magnetic metals Cr, Fe and Co too low in energy beside many of their compounds, so one that has been made can seem unstable, most of all where that element is among its competing phases.", "r²SCAN can give a metal moments that are too large, or that the real one lacks, and can choose the wrong order."], "values": {"anisotropy_constant_MJ_per_m3": 4.26, "anisotropy_energy_meV_per_magnetic_atom": 1.9, "easy_axis": "b", "hard_axis": "[−0.69 0 1]", "direction_is_clear_of_the_k_point_error": true, "anisotropy_field_T": 17, "magnetic_hardness_parameter": 3.7, "bound_on_the_energy_product_kJ_per_m3": 78, "spin_magnetisation_T": 0.63, "orbital_moments_μB": {"spins along b": {"Fe": 0.061, "Pt1": 0.052, "Pt2": 0.044, "Pt3": 0.041, "Al": -0.003}, "spins along [1 0 0.79]": {"Fe": 0.064, "Pt1": 0.045, "Pt2": 0.044, "Pt3": 0.042, "Al": -0.003}}}, "structure": {"cell": {"a": 4.472, "b": 14.823, "c": 4.471, "beta": 102.26}, "sites": [["Fe", "4e", 0, 0.1467, 0.25], ["Pt", "4e", 0, 0.5619, 0.25], ["Pt", "4e", 0, 0.7507, 0.25], ["Pt", "4e", 0, 0.9407, 0.25], ["Al", "4e", 0, 0.3521, 0.25]], "relaxed_in": "r²SCAN", "starting_structure": "a calculated one from the Alexandria database"}, "ground_state": {"method": "r²SCAN", "program": "dft", "energy_above_hull_meV_per_atom": 52, "magnetic_order": "ferromagnetic"}, "notes_on_the_results": {"notes": ["Spin–orbit coupling is added to the collinear state by second variation. In r²SCAN the spin moments within atomic spheres are Fe 3.37, Pt1 0.20, Pt2 0.22, Pt3 0.20 μB.", "The easiest direction is b. Spins along [1 0 0.79] cost 1.92 meV per magnetic atom more, and along [−0.69 0 1], the hardest, 3.45. The barrier between the first two is K = 4.26 MJ/m³, to within about 0.17 from the k-points and how they are summed.", "In meV per magnetic atom, the energy along [1 0 0.79] less that along b is made of +1.91 from spin–orbit coupling in second variation with smearing, +0.02 from removing the smearing and +0.00 from the dipolar fields between the atoms (without a sample's shape). Half the change in each element's spin–orbit energy is Fe +0.06, Pt +2.02, Al +0.00. That splits what two elements cause together equally between them, and would add up to the first part if second order were exact.", "Orbital moments are means over a site's atoms, projected on orthogonalised (Löwdin) atomic orbitals, in second variation, and positive where parallel to the atom's spin.", "The dipolar part is summed over the spin density of the run without spin–orbit coupling. It leaves out each atom's field on itself, taking an atom to be all the points that lie nearest to it.", "In its projected form, r²SCAN sees the spin density only along the direction that is being tested, so a tilt of the spins away from that direction has no exchange field.", "The finest k-mesh has 2,560 points. The directions' energies are summed on it by tetrahedra, which have no smearing but converge more slowly with the k-mesh. The density, the spin and orbital moments and the elements' shares have a Gaussian smearing of 0.1 eV. The PAW data and the cutoff, of 627 eV, are the defaults of the DFT code."]}, "run_times": {"this_property": ["r²SCAN single point (10 atoms, 320 k-points, spin-polarised): 77 s on 8 vCPUs (Intel Xeon).", "NumPy and SciPy, dipolar sum over the spin density: 10 s on 8 vCPUs (Intel Xeon).", "r²SCAN single point with force-theorem magnetic anisotropy, continued from the converged state (10 atoms, 320 k-points, 2,560-point k-mesh for the non-self-consistent bands, spin-polarised): 11 min on 8 vCPUs (Intel Xeon).", "Together these used 1.7 vCPU-hours."]}}